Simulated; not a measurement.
{"formula": "C8H8N2S2", "space_group": "P2_1/c", "property": "Bader charges", "method": {"name": "r²SCAN+rVV10, with Bader's analysis of the density", "program": "our DFT code", "known_error": "In our tests on over 100 crystals, our DFT code's and VASP's mean charges of an element differed by 0.01 e in the median, and by about 0.3 e at most, in perchlorates, where our DFT code's match a calculation with all the electrons."}, "notes": ["Sites are numbered by element in the order of the structure's list, and are given only where an element's atoms differ by 0.05 e or more.", "A Bader charge is not an oxidation state: in a salt it's usually smaller, and in an alloy it also counts how the atoms share the space.", "Our own script averages the atoms' charges, and gives any maximum of the density on a bond between two like atoms of a non-metal or metalloid to those atoms.", "The remaining notes are on the crystal's structure and ground state.", "In a crystal of molecules, the gap in r²SCAN+rVV10 was typically 35 to 45% narrower than by G₀W₀ in our tests."], "values": {"mean_charges_e": {"C": 0.06, "H": 0.27, "N": -1.29, "S": -0.05}, "charges_of_unlike_sites_e": {"C1": -0.03, "C2": -0.02, "C3": -0.03, "C4": 0.0, "C5": 0.0, "C6": -0.04, "C7": 0.29, "C8": 0.32, "H1": 0.07, "H2": 0.06, "H3": 0.08, "H4": 0.47, "H5": 0.07, "H6": 0.48, "H7": 0.45, "H8": 0.47}, "mean_basin_volumes_Å3": {"C": 10.1, "H": 4.5, "N": 16.7, "S": 30.6}}, "structure": {"cell": {"a": 4.089, "b": 13.929, "c": 14.937, "beta": 96.92}, "sites": [["C", "4e", 0.0078, 0.1068, 0.2542], ["C", "4e", 0.0549, 0.1956, 0.7588], ["C", "4e", 0.0832, 0.7435, 0.6736], ["C", "4e", 0.1088, 0.6565, 0.1754], ["C", "4e", 0.1468, 0.1541, 0.1859], ["C", "4e", 0.1712, 0.2458, 0.6886], ["C", "4e", 0.2518, 0.6026, 0.1041], ["C", "4e", 0.2692, 0.0968, 0.1136], ["H", "4e", -0.0002, 0.5294, 0.2483], ["H", "4e", 0.0735, 0.1182, 0.7617], ["H", "4e", 0.1768, 0.7037, 0.6198], ["H", "4e", 0.1687, 0.2045, 0.0212], ["H", "4e", 0.2878, 0.2073, 0.6379], ["H", "4e", 0.3603, 0.1015, 0.9835], ["H", "4e", 0.4309, 0.5001, 0.1947], ["H", "4e", 0.4829, 0.0242, 0.5824], ["N", "4e", 0.2723, 0.1388, 0.0343], ["N", "4e", 0.3848, 0.5181, 0.1282], ["S", "4e", 0.2347, 0.6456, 0.9987], ["S", "4e", 0.4013, 0.5165, 0.6337]], "relaxed_in": "r²SCAN+rVV10", "starting_structure": "a measured one from the Crystallography Open Database"}, "ground_state": {"method": "r²SCAN+rVV10", "program": "our DFT code", "energy_above_hull_meV_per_atom": 162, "magnetic_order": "none"}, "notes_on_the_results": {"notes": ["The remaining notes are on the crystal's structure and ground state.", "Its volume ends 6% smaller than in the measured structure from which it began. The calculation leaves out thermal and zero-point expansion."]}, "run_times": {"this_property": ["Our DFT code, r²SCAN+rVV10 single point with Bader charges (80 atoms, 48 k-points): 29 s on 16 vCPUs (AMD EPYC)."]}}